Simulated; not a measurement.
{"step": "RhCl(CO)2* → RhCl(CO)* + CO*", "covered_by": "NH*, 8 in the cell, or 7.5 a nm²", "face": "Rh(211)", "about": "Part of a network of reactions for the thermal atomic layer deposition of Rh on itself. The slab was cut from the crystal at rev-vdW-DF2's lattice (a = 3.811 Å), and is 8.4 Å thick, with its lowest 50% of atoms held. It has (111) terraces three atoms wide, between (100) steps. In rev-vdW-DF2's tests of this slab with Cl, CO and an adatom, a finer k-mesh than the energies' moved an energy of adsorption by up to 0.02 eV (1.3%), a wider cell (where the site was the same) by 0.006 eV (0.4%), and more held layers by 0.03 eV (1.7%), where the percentages are of those energies' mean size. The clean slab has no moment in rev-vdW-DF2, but r²SCAN+rVV10 has a magnetic state that is 2 meV an atom lower, which isn't used.", "method": "Plane-wave PAW DFT in our DFT code. rev-vdW-DF2 made the structures and vibrations, from starts that learned potentials proposed, and r²SCAN+rVV10, optB88-vdW and RPBE are single points on those structures. optB88-vdW is close kin to rev-vdW-DF2, so their agreement shows little. RPBE has no dispersion, so it binds large fragments too weakly, to the slab and to each other. A star marks what is adsorbed. Energies are electronic, with no zero-point energy unless they say so. PET-MAD ran with D3 dispersion. The slab is Rh72, with its lowest 36 atoms held, in a cell of 1.07 nm² by 25 Å, with a dipole correction. Its k-mesh is 2×2 shifted for structures and 3×3 for energies, which are extrapolated from a Gaussian smearing of 0.2 eV. Each energy had a search for lower electronic states. rev-vdW-DF2's also tested for a magnet, and the other methods have spin only where it found one. In a bond or a structure the slab's atoms are marked (s) and the layer's (l), and z is from the slab's highest atom under the layer alone. Atoms count as bonded within 1.22 times the sum of their covalent radii plus 0.1 Å, and hollows of different stacking aren't told apart. Wavenumbers are with the slab held still, so by the reduced mass the stretch of a bond to one of its atoms is too low, by up to about half where that atom is much the lighter. The layer is held still too, so the stretch of a heavy atom's bond to one of its light atoms can be several times too low. The layer's copies are spectators, and whatever the equation names is added to them. Every structure has that same count, which stay whole on the slab but are arranged anew, and its energy is taken against the layer alone, as its own search arranged it, which needn't be the lowest way. What is added can squeeze the spectators into the rest of a small cell, which can cost more than on a wide face at this coverage. Only a metal atom that is added, bare or in a complex, may bond to spectators, and not if one of its ligands is their like. Any other bond to one counts as another species, and so as another step. Whether such a layer would form, or last at a process's temperature, isn't tested here. Each reactant and product is at its lowest found, in a cell of its own with the whole layer. But RhCl(CO)2* was sought by landing the free molecule, so a lower form may lie behind a barrier. A path may pass through such a form, and the values still count from the given one.", "the_layer_alone_in_rev-vdW-DF2": {"copies_by_their_bonds": {"N to 3 Rh": 4, "N to 4 Rh": 4}}, "search": "The learned potential PET-MAD began 18 scans and 40 guesses with the bonds half made, tried tops in 64 further arrangements of the spectators, and refined the lowest. DFT tried 2 of its lowest paths, and a lower one may exist. Moves between sites, of the spectators too, are taken to be faster than the step.", "known_errors": ["Against 15 barriers of small molecules on Ru, Rh, Ir and NiAl, derived from measurements (three are those of functionals that match molecular beams, one of them RPBE), the mean absolute error was 0.41 eV (46% of the mean size) in rev-vdW-DF2, 0.50 (55%) in r²SCAN+rVV10, 0.35 (39%) in optB88-vdW and 0.16 (18%) in RPBE. On average rev-vdW-DF2 put the 7 from the gas 0.56 eV (77%) too low, the 5 splittings on the surface 0.29 eV (31%) too low and the 3 recombinations 0.28 eV (22%) too high. In rev-vdW-DF2, 29 differences between them of over 0.2 eV (0.87 on average) were 58% off, and 86% had the right sign. So rev-vdW-DF2 missed our pass mark (0.2 eV and 25%, with differences under 50% off and 85% right in sign). RPBE met it. Trends between faces are barely tested. No measured case had a halogen, a precursor or a large ligand, or was on Mo or a silicide.", "In all 26 whole reactions that were checked against tabulated enthalpies (of metal halides, carbonyls and RuO₄), all four methods put the way from the gaseous precursor to the film too far uphill, by a mean 1.6 to 1.9 eV a molecule (47% to 57% of the mean size). Their spread doesn't show this error, and how it's shared among the steps is unknown.", "That check is of clean faces. Among spectators only two values were checked, water's binding among O on Ru and CO's barrier to burning among O on Rh (with 0.44 of a layer, against the measured 0.5), and the mean absolute error was 0.18 eV (20% of the mean size) in rev-vdW-DF2, 0.33 (37%) in r²SCAN+rVV10, 0.18 (21%) in optB88-vdW and 0.27 (30%) in RPBE. These are too few for a pass.", "A lower arrangement may exist. A fragment that is no step's reactant has seldom had such a start.", "Of 161 random states and tops on covered faces, a search twice as long from another seed found one lower by over 0.1 eV for 29 (18%), by 1.12 eV at most, and only a higher one for 25. It found one for 1 of the 2 that had none.", "In 14 random cases with no spin in the narrower cells, VASP's r²SCAN+rVV10 gave the saddles' heights over their two ends within 0.008 eV of this program's on average (1.0% of their mean size), and 0.04 eV at worst."], "outcome": "The top is a saddle that was converged on DFT's forces, with a negative curvature along its mode. DFT relaxations from its two sides gave the structures before and after it. Those could stop at 0.05 eV/Å, so either may be a shelf and no true minimum.", "top_above_the_reactants_eV": {"covered": {"rev-vdW-DF2": 0.16, "r²SCAN+rVV10": 0.11, "optB88-vdW": 0.21, "RPBE": 0.21, "range": "0.10 eV, 58% of their mean size (0.10 eV without RPBE)"}, "clean": {"rev-vdW-DF2": 0.04, "r²SCAN+rVV10": 0.05, "optB88-vdW": 0.01, "RPBE": 0.01}}, "top_above_the_free_molecule_eV": {"covered": {"rev-vdW-DF2": -2.95, "r²SCAN+rVV10": -3.51, "optB88-vdW": -2.89, "RPBE": -1.16, "range": "2.35 eV, 89% of their mean size (0.62 eV without RPBE)", "signs": "agree"}, "clean": {"rev-vdW-DF2": -4.34, "r²SCAN+rVV10": -4.88, "optB88-vdW": -4.27, "RPBE": -2.62}}, "rise_of_the_top_from_the_clean_face_eV": {"rev-vdW-DF2": 1.39, "r²SCAN+rVV10": 1.37, "optB88-vdW": 1.38, "RPBE": 1.46, "range": "0.09 eV, 6% of their mean size (0.02 eV without RPBE)", "signs": "agree"}, "entrance": "PET-MAD pressed the molecule through the layer onto the slab and lifted it off in several ways, and DFT relaxed only the highest point of the lowest one or two, with the height of its centre held and springs that keep its bonds from stretching far, which can raise it. A point whose layer then moved by over 0.8 Å is passed over, so the easiest way in may be lower. It lay 4.0 Å from the slab, and at -0.65 eV against the free molecule in rev-vdW-DF2. So no clear barrier over the gas was seen, but the potential may hide one further in.", "rates": {"about": "By transition-state theory, at kT/h over the highest in free energy of the top and the two sides, with no tunnelling, diffusion or count of equivalent paths. Where two fragments meet, a constant is per site, and is to be multiplied by both coverages. The adsorbate's atoms vibrate harmonically on a rigid slab, with imaginary modes and those under 50 cm⁻¹ raised to that, which understates the entropy of what is loosely bound. They leave out the layer's own vibrations and the entropy of its arrangements. The products apart have no energy here, so no rise to them is counted.", "°C": [200, 300, 400], "forward": {"rev-vdW-DF2_zero_point_change_to_the_top_eV": -0.02, "rev-vdW-DF2_prefactor_over_the_top_at_300_°C_per_s": "8.1e+12", "log10_rate_constant_per_s": {"rev-vdW-DF2": [11.4, 11.7, 11.9], "r²SCAN+rVV10": [11.9, 12.1, 12.2], "optB88-vdW": [10.8, 11.2, 11.5], "RPBE": [10.9, 11.2, 11.5], "range": [1.1, 0.9, 0.7], "range_without_RPBE": [1.1, 0.9, 0.7]}}, "from_the_gas": {"about": "Of an ideal gas that is trapped at every collision, and then either leaves or takes this step, on 15 sites a nm². It assumes a free way to where the path begins, which may be a ready hole in the layer, so the real chance may be orders of magnitude lower.", "collisions_per_site_and_s_at_10_Pa": [5800.0, 5300.0, 4900.0], "log10_chance_per_collision_if_the_way_in_is_free": {"rev-vdW-DF2": [0.0, 0.0, 0.0], "r²SCAN+rVV10": [0.0, 0.0, 0.0], "optB88-vdW": [0.0, 0.0, 0.0], "RPBE": [0.0, 0.0, 0.0], "range": [0.0, 0.0, 0.0], "range_without_RPBE": [0.0, 0.0, 0.0]}}}, "in_rev-vdW-DF2": {"apart": {"RhCl(CO)2*": "Rh to 5 Rh; C to 1 Rh (×2); Cl to 1 Rh"}, "along_the_path": {"before": {"eV_against_the_top_on_the_structures_mesh": -0.12, "parting_Rh1–C4_Å": 2.09, "bonded": "Rh to 5 Rh; C to 1 Rh (×2)"}, "top": {"eV_against_the_top_on_the_structures_mesh": 0.0, "parting_Rh1–C4_Å": 2.65, "bonded": "Rh to 5 Rh; C to 1 Rh (×2)"}, "after": {"eV_against_the_top_on_the_structures_mesh": -0.3, "parting_Rh1–C4_Å": 3.64, "bonded": "Rh to 5 Rh; C to 1 Rh; C to 2 Rh"}}, "at_the_top": {"bonds_to_the_slab_Å": {"Rh1–Rh(s)": [2.63, 2.65, 2.7, 2.77, 2.77], "C2–Rh(s)": [1.99], "C4–Rh(s)": [1.85]}, "own_bonds_Å": {"Rh1–C2": 1.95, "C2–O3": 1.19, "C4–O5": 1.16, "Rh1–Cl6": 2.38}, "bader_charge_e": -0.74, "bader_charges_e": {"Rh1": 0.3, "C2": 0.8, "O3": -1.12, "C4": 0.93, "O5": -1.1, "Cl6": -0.54}, "work_function_eV": {"the_layer_alone": 3.67, "with_it": 5.0}, "wavenumbers_cm-1": "52i 57 74 79 101 121 151 168 205 265 306 375 381 388 446 476 1733 1937", "to_the_nearest_spectators_Å": ["Cl6–H(l) 2.16", "C4–N(l) 2.72", "O3–H(l) 2.76"], "structure_Å": "Rh1 0.00 0.00 0.79; C2 -1.79 0.50 1.36; O3 -2.25 1.32 2.09; C4 -0.11 -2.36 2.01; O5 -0.21 -2.49 3.16; Cl6 1.57 0.12 2.58; Rh(s) -0.98 0.72 -1.63; Rh(s) 1.02 -1.02 -1.58; Rh(s) 1.39 1.58 -0.80; Rh(s) -2.40 -0.84 0.02; Rh(s) -0.30 -2.68 0.19; H(l) 1.99 2.06 1.74; N(l) -1.50 -4.20 0.58; H(l) -1.62 3.95 1.54"}}, "doubts": ["Some of these results are doubtful; see the notes after them."], "notes_on_the_results": {"doubts": ["In rev-vdW-DF2 1 of 5 starts of RhCl(CO)2* didn't stay as they were. The lowest of those became Rh(CO)2* + Cl*, 0.14 eV above the given state, which may be short-lived.", "In rev-vdW-DF2 2 of 5 starts of RhCl(CO)2* on the clean face didn't stay as they were. The lowest of those became Rh(CO)2* + Cl*, 0.30 eV below the given state, which may be short-lived.", "On PET-MAD 28 of 112 starts of RhCl(CO)2* on the clean face broke up, so it may split as it lands. Its state is only the lowest that stayed whole."]}, "run_times": ["a search for a fragment's layers with the learned potential PET-MAD (120 atoms): 2,578 s on 16 vCPUs (AMD EPYC).", "anneals by molecular dynamics, and relaxations with a learned potential, and not DFT (88 atoms): 106 s on one shared H100.", "relaxations with a learned potential, and not DFT (88 atoms): 1 s on one shared H100.", "rev-vdW-DF2 relaxation of a slab in our DFT code, 5 runs (88 atoms): 72 to 131 s each on 16 vCPUs (AMD EPYC).", "rev-vdW-DF2 single point on a slab in our DFT code, with a search for lower electronic states, 3 runs (88 to 94 atoms): 72 to 659 s each on 16 vCPUs (AMD EPYC, Intel Xeon).", "a search for a fragment's poses with the learned potential PET-MAD (78 atoms): 1,270 s on 16 vCPUs (AMD EPYC).", "a search for a step's saddles with the learned potential PET-MAD, 2 runs (78 to 94 atoms): 921 to 1,252 s each on 16 vCPUs (AMD EPYC).", "a search for a fragment's poses among spectators with the learned potential PET-MAD (94 atoms): 660 s on 16 vCPUs (Intel Xeon).", "rev-vdW-DF2 search for a saddle and its ends in our DFT code, with the learned potential PET-MAD choosing the steps (94 atoms): 1,164 s on 16 vCPUs (Intel Xeon).", "r²SCAN+rVV10 single point on a slab in our DFT code, with a search for lower electronic states, 2 runs (88 to 94 atoms): 180 to 348 s each on 16 vCPUs (AMD EPYC).", "optB88-vdW single point on a slab in our DFT code, with a search for lower electronic states, 2 runs (88 to 94 atoms): 67 to 73 s each on 16 vCPUs (AMD EPYC).", "RPBE single point on a slab in our DFT code, with a search for lower electronic states, 2 runs (88 to 94 atoms): 64 to 148 s each on 16 vCPUs (AMD EPYC, Intel Xeon).", "rev-vdW-DF2 force constants of an adsorbate by finite differences in our DFT code (94 atoms): 903 s on 16 vCPUs (Intel Xeon)."]}